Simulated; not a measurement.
{"formula": "Hf6NiGe2", "space_group": "P-62m", "property": "electric field gradients and quadrupole couplings", "method": {"name": "r²SCAN", "program": "our DFT code", "known_error": "In our tests on 74 crystals, 83 quadrupole couplings of various elements lay typically 10% from the measured ones, and within 25% four times in five, though small ones can be far off."}, "notes": ["The gradients are for atoms at rest. Vzz is the tensor's principal value of largest size. A coupling is the size of eQVzz/h, for the isotope's tabulated quadrupole moment Q (Stone, IAEA, INDC(NDS)-0833, 2021). A site's number counts its element's sites in the structure's order.", "Spin–orbit coupling is left out, which can move the gradients at and beside Hf. In our tests it moved some heavy elements' by next to nothing, and Bi's in Bi₂Se₃ by over half.", "The gradient at Ni is less sure than the known error says. In our repeats of gradients over 0.3 × 10²¹ V/m² that passed our other checks, our DFT code's and VASP's sizes differed by over a quarter at 17 of 48 sites of Ni and 12 of 44 of Ir, against 4% of all others."], "caution": "Some of these results are doubtful; see the notes after them.", "structure": {"cell": {"a": 7.476, "c": 3.521}, "sites": [["Hf", "3f", 0.4064, 0, 0], ["Hf", "3g", 0.7504, 0, 0.5], ["Ni", "1a", 0, 0, 0], ["Ge", "2d", "1/3", "2/3", 0.5]], "relaxed_in": "r²SCAN", "starting_structure": "a calculated one from the Alexandria database"}, "values": {"sites": {"Hf1": {"Vzz_1e21_V_per_m2": 12.0, "asymmetry": 0.38, "isotope": "177Hf", "quadrupole_coupling_size_MHz": 979, "highest_NQR_line_MHz": 207}, "Hf2": {"Vzz_1e21_V_per_m2": -7.03, "asymmetry": 0.33, "isotope": "177Hf", "quadrupole_coupling_size_MHz": 572, "highest_NQR_line_MHz": 121}, "Ni": {"Vzz_1e21_V_per_m2": 9.0, "asymmetry": 0.0, "isotope": "61Ni", "quadrupole_coupling_size_MHz": 35.3, "highest_NQR_line_MHz": 17.6}, "Ge": {"Vzz_1e21_V_per_m2": 4.38, "asymmetry": 0.0, "Vzz_axis": "along c", "isotope": "73Ge", "quadrupole_coupling_size_MHz": 20.8, "highest_NQR_line_MHz": 3.46}}}, "ground_state": {"method": "r²SCAN", "program": "our DFT code", "energy_above_hull_meV_per_atom": 31, "magnetic_order": "none"}, "notes_on_the_results": {"notes": ["By Löwdin's projections, Ge's p orbital along the axis of Vzz holds 1.00 electrons, and the two across it 1.10 each on average. These counts move charge from anions to cations, so they compare only between sites with like neighbours, and to about 0.03 electron. In our tests an imbalance of under 0.2 electron followed the gradient poorly.", "At Hf1, Hf2 and Ni, a coarser mesh of k-points may change the gradient by up to a quarter, or by 0.04 × 10²¹ V/m² where it is small."]}, "run_times": {"this_property": ["Our DFT code, r²SCAN single point with electric field gradients (9 atoms, 2,783 k-points): 36 s on 16 vCPUs (AMD EPYC).", "Our DFT code, r²SCAN single point with electric field gradients (9 atoms, 1,458 k-points): 77 s on 4 vCPUs (AMD EPYC).", "Our DFT code, r²SCAN single point (9 atoms, 686 k-points): 56 s on 4 vCPUs (AMD EPYC).", "Together these used 18 vCPU-minutes."]}}